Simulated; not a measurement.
{"formula": "MnPS4", "space_group": "C2/m", "property": "one free layer's structure and bands, and the energy to peel it off the crystal", "method": {"name": "r²SCAN+rVV10", "program": "dft", "known_error": "Layers with moments or a Hubbard U are all but untested against measurement, and in our tests of r²SCAN+rVV10 on others its exfoliation energies lay within the wide scatter of measurements for three crystals and 35% under the one measurement for a fourth, and of gapless layers only graphene has been compared, whose work function it put 0.3 eV too low."}, "notes": ["The layer's values leave out spin–orbit coupling.", "The free layer keeps the order of spins that it has within the crystal, though the crystal as a whole is antiferromagnetic, and no other was tried.", "r²SCAN can give a metal moments that the real one lacks, so the layer's may be false, and so may the bands that it has with them.", "The shortest contact between the crystal's layers is S–S.", "The layer was relaxed with about 14 Å of vacuum between its images, keeping its symmetry, and wasn't tested for distortions or unstable vibrations. Its cell is converged to about 0.3% by its stress, with any steps made between relaxations in fixed cells.", "The space group and the ground state are the bulk crystal's, as are the sizes of the errors in the later notes, though their warnings about the method hold for the layer too.", "The remaining notes are on the crystal's structure and ground state.", "Without a U, r²SCAN+rVV10 can turn an insulating sulfide or selenide with moments into a metal, as r²SCAN did GaV₄S₈ in our tests, though most such metals had no gap in HSE06 either.", "r²SCAN+rVV10 can give a metal moments that are too large, or that the real one lacks, and can choose the wrong order."], "caution": "Some of these results are doubtful; see the notes after them.", "values": {"exfoliation_energy_meV_per_Å2": 19.8, "exfoliation_energy_meV_per_atom": 63, "layer_band_gap_eV": 0.0, "layer_states_at_fermi_level_per_eV_per_atom": 0.13, "layer_band_overlap_eV": 0.23, "layer_work_function_eV": 5.22, "layer_magnetic_order": "ferromagnetic", "layer_net_moment_μB_per_formula_unit": 2.08, "layer_thickness_between_outermost_nuclei_Å": 2.58, "layer_strain_when_freed_percent": 0.0, "layer_spacing_in_the_crystal_Å": 5.67, "shortest_contact_between_layers_Å": 3.63}, "structure": {"free_layer": {"layer_group_in_its_standard_setting": "p2/m11", "cell": {"a": 3.287, "b": 5.768, "gamma": 90.0}, "columns": ["element", "x", "y", "height_Å", "moment_within_its_sphere_μB"], "atoms": [["Mn", 0.0, 0.0, 0.0, 2.41], ["P", 0.5, 0.5, 0.0, -0.06], ["S", 0.0, 0.3283, -1.292, -0.07], ["S", 0.5, 0.8244, -1.269, -0.07], ["S", 0.5, 0.1756, 1.269, -0.07], ["S", 0.0, 0.6717, 1.292, -0.07]], "relaxed_in": "r²SCAN+rVV10"}, "bulk_crystal": {"cell": {"a": 12.614, "b": 3.287, "c": 5.768, "beta": 116.07}, "sites": [["Mn", "2a", 0, 0, 0], ["P", "2d", 0, 0.5, 0.5], ["S", "4i", 0.1142, 0, 0.7813], ["S", "4i", 0.3881, 0, 0.7165]], "relaxed_in": "r²SCAN+rVV10", "starting_structure": "a calculated one from the Alexandria database"}}, "ground_state": {"method": "r²SCAN+rVV10", "program": "dft", "energy_above_hull_meV_per_atom": 85, "magnetic_order": "antiferromagnetic"}, "notes_on_the_results": {"notes": ["The layer's bands overlap only slightly, and the method makes gaps too narrow, so the real layer may have one.", "The remaining notes are on the crystal's structure and ground state.", "Another structure of this formula, one built by analogy in space group C2/m too but 16% larger in volume, lies 67 meV per atom below the crystal."]}, "run_times": {"this_property": ["r²SCAN+rVV10 single point, 11 runs (spin-polarised): from 11 s (6 atoms, 170 k-points, cell with vacuum) to 84 s (12 atoms, 1,020 k-points) on 16 vCPUs (AMD EPYC), summing to 9.8 min.", "r²SCAN+rVV10 relaxation in a fixed cell, 3 runs (6 atoms, 170 k-points, spin-polarised, cell with vacuum): from 14 s (4 steps) to 17 s (3 steps) on 16 vCPUs (AMD EPYC), summing to 47 s.", "r²SCAN+rVV10 single point with band energies, 4 runs (6 atoms, 170 k-points, spin-polarised, cell with vacuum): from 12 s (bands at 55 k-points) to 17 s (bands at 200 k-points) on 16 vCPUs (AMD EPYC), summing to 56 s.", "Together these used 3.1 vCPU-hours."]}}